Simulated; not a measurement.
{"title": "Os dissolved in RhSi", "series": ["Guests in RhSi, between the sites", "Guests in RhSi, on the Rh site", "Guests in RhSi, on the Si site", "Os in silicides, between the sites", "Os in silicides, on a metal's site", "Os in silicides, on a non-metal's site"], "method": "Plane-wave PAW DFT in our DFT code, in a neutral periodic cell of the ideal crystal, of fixed size, at 0 K, with no zero-point energy or spin–orbit coupling. The learned potential PET-OMat-S 1.0 proposed starting structures, and gives none of the values. r²SCAN relaxed them with quicker settings: a 2×2×2 k-mesh, a smearing of 0.2 eV, coarser grids, larger cores for a host's late metals, and plane waves that fade out around 390 eV. r²SCAN's energies are single points at those structures, on a 6×6×5 mesh (interpolated from a coarser one) with that cutoff at 570 eV and a search for lower electronic and magnetic states, and are extrapolated from a smearing of 0.1 eV to none. PBEsol, RPBE and optB86b-vdW gave single points on the coarse mesh, with spin only where r²SCAN has moments and with those structures stretched to each one's own lattice, and take r²SCAN's correction for the mesh.", "definitions": "A solution energy is that of putting one guest atom in the crystal, and is positive where that costs energy. The guest comes from hexagonal close-packed Os. A removed host atom goes to a reservoir at either of two limits. Each is where the host meets that pure element (face-centred cubic Rh; diamond-cubic Si) or, if that comes first, where the other element's vacancies cost nothing. Each method has its own limits, which are named as in r²SCAN. These are outer bounds, which ignore antisites, the host's other compounds and any that the guest would form. A relaxation volume is by how much the defect would swell the crystal at a fixed shape (which the bulk modulus also assumes), from the cell's pressure. The strain energy is roughly what that swelling would take off the solution energy, and hasn't been taken off. A route's highest saddle includes the making of any vacancy, and so is its activation energy in equilibrium, along its easiest direction. Routes and sites that aren't listed aren't compared, and may be lower.", "known_errors": "These solution energies haven't been checked against measurements. Interstitials' barriers in compounds haven't been checked against measurements. In compounds, activation energies were on average 51% off the measured ones, and 9 of 10 were too high. That misses our mark for the values. In tests, a final mesh 1.6 times as dense moved 9 solution energies by 0.03 eV on average (0.9% of their size, and 0.06 eV at most). Cells of twice the size moved 15 solution energies by 0.05 eV on average (1.4% of their size, and 0.19 eV at most). VASP in our DFT code's place moved 9 solution energies by 0.01 eV on average (0.3% of their size, and 0.03 eV at most).", "host": {"name": "RhSi", "structure": "MnP type", "space_group": "Pnma (62)", "r²SCAN lattice constants, Å": [5.545, 3.092, 6.376], "r²SCAN bulk modulus, GPa": 218, "supercell": "96 sites, at least 11.26 Å from their images", "formation energy, eV per atom": {"r²SCAN": -0.85, "PBEsol": -0.89, "RPBE": -0.79, "optB86b-vdW": -0.78}, "r²SCAN mean Bader charges, e": {"Rh": -0.81, "Si": 0.81}, "r²SCAN chemical potentials, in eV from the pure elements'": {"Rh-rich": {"Rh": 0.0, "Si": -1.69}, "Si-rich": {"Rh": -1.69, "Si": 0.0}}}, "sites": {"on the Rh site": {"solution energy, eV": {"against pure Rh": {"r²SCAN": 1.01, "PBEsol": 1.06, "RPBE": 1.01, "optB86b-vdW": 1.02}, "Rh-rich": {"r²SCAN": 1.01, "PBEsol": 1.06, "RPBE": 1.01, "optB86b-vdW": 1.02}, "Si-rich": {"r²SCAN": -0.68, "PBEsol": -0.72, "RPBE": -0.57, "optB86b-vdW": -0.54}}, "agreement": "r²SCAN, PBEsol, RPBE and optB86b-vdW put its value against pure Rh from 1.01 to 1.06 eV, a spread of 5% of r²SCAN's value.", "in r²SCAN": {"guest's nearest atoms' distances, Å": {"Si": [2.42, 2.43, 2.43, 2.46, 2.48, 2.48], "Rh": [2.87, 2.88, 3.01, 3.01, 3.05, 3.05]}, "guest's Bader charge, e": -1.14, "guest's Bader volume, Å³": 18.9, "guest's moment, μB": 0.0, "relaxation volume, Å³": 0.4, "those distances in the perfect crystal, Å": {"Si": [2.41, 2.41, 2.42, 2.47, 2.51, 2.51], "Rh": [2.84, 2.84, 3.01, 3.01, 3.09, 3.09]}, "guest's distance from the site, Å": 0.03, "largest move of a host atom, Å": 0.05, "strain energy of the fixed cell, eV": 0.0, "atoms around the guest (x y z from it, Å)": "Si -1.78 0.00 -1.63; Si -1.05 1.53 1.56; Si -1.05 -1.53 1.56; Si 0.98 0.00 2.26; Si 1.73 -1.53 -0.92; Si 1.73 1.53 -0.92; Rh 2.80 0.00 0.63; Rh -2.82 0.00 0.62; Rh -0.04 1.55 -2.58; Rh -0.04 -1.55 -2.58; Rh -0.01 -3.05 0.02; Rh -0.01 3.05 0.02"}}, "on the Si site": {"solution energy, eV": {"against pure Si": {"r²SCAN": 4.46, "PBEsol": 4.67, "RPBE": 4.19, "optB86b-vdW": 4.28}, "Rh-rich": {"r²SCAN": 2.77, "PBEsol": 2.9, "RPBE": 2.6, "optB86b-vdW": 2.71}, "Si-rich": {"r²SCAN": 4.46, "PBEsol": 4.67, "RPBE": 4.19, "optB86b-vdW": 4.28}}, "agreement": "r²SCAN, PBEsol, RPBE and optB86b-vdW put its value against pure Si from 4.19 to 4.67 eV, a spread of 11% of r²SCAN's value.", "in r²SCAN": {"guest's nearest atoms' distances, Å": {"Si": [2.44, 2.44, 3.12, 3.12], "Rh": [2.5, 2.5, 2.59, 2.63, 2.71, 2.72]}, "guest's Bader charge, e": -0.39, "guest's Bader volume, Å³": 17.3, "guest's moment, μB": 0.0, "relaxation volume, Å³": 5.0, "those distances in the perfect crystal, Å": {"Rh": [2.41, 2.41, 2.42, 2.47, 2.51, 2.51], "Si": [2.66, 2.66, 3.09, 3.09]}, "guest's distance from the site, Å": 0.23, "largest move of a host atom, Å": 0.24, "strain energy of the fixed cell, eV": 0.01, "atoms around the guest (x y z from it, Å)": "Si -1.82 -1.43 -0.78; Si -1.82 1.44 -0.78; Rh -0.82 1.76 1.57; Rh -0.82 -1.76 1.57; Rh 1.95 0.00 -1.70; Rh -0.76 0.00 -2.51; Rh 1.95 -1.66 0.90; Rh 1.95 1.66 0.90; Si 0.24 -3.11 -0.09; Si 0.24 3.11 -0.09; Si -2.50 0.00 2.36"}}, "added, as an interstitial": {"solution energy, eV": {"r²SCAN": 3.59, "PBEsol": 3.72, "RPBE": 3.35, "optB86b-vdW": 3.45}, "agreement": "r²SCAN, PBEsol, RPBE and optB86b-vdW put it from 3.35 to 3.72 eV, a spread of 10% of r²SCAN's value.", "in r²SCAN": {"form": "The guest is on a site of Rh, 0.01 Å from its centre. An atom of Rh (2.6 Å from the guest) lies off the sites, 2.19 Å from an atom of Si.", "guest's nearest atoms' distances, Å": {"Si": [2.4, 2.4, 2.41, 2.46, 2.64, 2.65], "Rh": [2.62, 2.85, 2.86]}, "guest's Bader charge, e": -1.09, "guest's Bader volume, Å³": 18.8, "guest's moment, μB": 0.0, "relaxation volume, Å³": 20.5, "atoms around the guest (x y z from it, Å)": "Si 1.04 1.53 -1.52; Si 1.04 -1.53 -1.52; Si 1.68 0.00 1.72; Si -1.00 0.00 -2.25; Rh -1.72 0.00 1.98; Si -1.72 1.84 0.79; Si -1.72 -1.84 0.80; Rh -2.78 0.00 -0.62; Rh 2.80 0.00 -0.59; Rh 0.02 -3.14 -0.01; Rh 0.02 3.14 -0.01; Rh 0.05 -1.83 2.64; Rh 0.05 1.83 2.64", "strain energy of the fixed cell, eV": 0.22}}}, "compared": {"Rh-rich": {"lowest of these sites": {"r²SCAN": "Rh site", "PBEsol": "Rh site", "RPBE": "Rh site", "optB86b-vdW": "Rh site"}, "each route's highest saddle over the guest on its lowest site, eV": {"as an interstitial": {"r²SCAN": 4.17, "PBEsol": 4.26, "RPBE": 3.84, "optB86b-vdW": 4.01}, "by Rh vacancies": {"r²SCAN": 6.05, "PBEsol": 5.97, "RPBE": 5.53, "optB86b-vdW": 5.67}}, "lowest of these routes": {"r²SCAN": "as an interstitial", "PBEsol": "as an interstitial", "RPBE": "as an interstitial", "optB86b-vdW": "as an interstitial"}}, "Si-rich": {"lowest of these sites": {"r²SCAN": "Rh site", "PBEsol": "Rh site", "RPBE": "Rh site", "optB86b-vdW": "Rh site"}, "each route's highest saddle over the guest on its lowest site, eV": {"as an interstitial": {"r²SCAN": 5.87, "PBEsol": 6.03, "RPBE": 5.43, "optB86b-vdW": 5.58}, "by Rh vacancies": {"r²SCAN": 4.36, "PBEsol": 4.2, "RPBE": 3.95, "optB86b-vdW": 4.1}}, "lowest of these routes": {"r²SCAN": "by Rh vacancies", "PBEsol": "by Rh vacancies", "RPBE": "by Rh vacancies", "optB86b-vdW": "by Rh vacancies"}}}, "run_times": ["r²SCAN relaxation of the perfect supercell, in our DFT code (96 atoms): 36 s on 16 vCPUs (AMD EPYC).", "r²SCAN single points at the full cutoff, on the fine mesh with a search for lower electronic states, and on the coarse mesh, in our DFT code, 10 runs (96 to 97 atoms): 35 to 102 s each on one H100.", "single points in PBEsol, RPBE, optB86b-vdW, in our DFT code, 4 runs (96 to 97 atoms): 9 to 37 s each on one H100.", "relaxations of a reference crystal or molecule in each functional, in our DFT code, 8 runs (1 to 8 atoms): 11 to 162 s each on 8 vCPUs (AMD EPYC, AMD EPYC 9755, Intel Xeon).", "a search for single sites' forms with the learned potential PET-OMat-S 1.0, which only proposes structures, 2 runs (96 atoms): 49 to 81 s each on 4 vCPUs (AMD EPYC).", "r²SCAN relaxations of one site, in our DFT code, 2 runs (96 atoms): 118 to 133 s each on 8 vCPUs (AMD EPYC 9755).", "a search for forms and paths with the learned potential PET-OMat-S 1.0, which only proposes structures, 2 runs (97 atoms): 944 to 1,322 s each on 8 vCPUs (AMD EPYC).", "a stretch of the search for the lowest path, which is many r²SCAN relaxations and elastic bands, in our DFT code (97 atoms): 383 s on one H100."]}